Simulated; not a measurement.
{"fragment": "Al(C2H5)3", "formula": "AlC6H15", "covered_by": "C2H5*, 6 in the cell, or 5.2 a nm²", "face": "Al₃Sc(111)", "about": "Part of a network of reactions for the thermal atomic layer deposition of Al3Sc on itself. The slab was cut from the crystal at rev-vdW-DF2's lattice (a = 4.094 Å), and is 7.3 Å thick, with its lowest 50% of atoms held and Al and Sc outermost. In rev-vdW-DF2 it had the lowest surface energy of 9 endings of 5 low-index faces that aren't polar, each in its smallest cell, at chemical potentials midway between those of the film's equilibria with its two neighbouring solids. In rev-vdW-DF2's tests of this slab with Cl, CO and an adatom, a finer k-mesh than the energies' moved an energy of adsorption by up to 0.03 eV (2.3%), a wider cell (where the site was the same) by 0.04 eV (2.8%), and more held layers by 0.11 eV (7.6%), where the percentages are of those energies' mean size.", "method": "Plane-wave PAW DFT in our DFT code. rev-vdW-DF2 made the structures and vibrations, from starts that learned potentials proposed, and r²SCAN+rVV10, optB88-vdW and RPBE are single points on those structures. optB88-vdW is close kin to rev-vdW-DF2, so their agreement shows little. RPBE has no dispersion, so it binds large fragments too weakly, to the slab and to each other. A star marks what is adsorbed. Energies are electronic, with no zero-point energy unless they say so. PET-MAD ran with D3 dispersion. The slab is Al48Sc16, with its lowest 32 atoms held, in a cell of 1.16 nm² by 27.5 Å, with a dipole correction. Its k-mesh is 2×2 shifted for structures and 3×3 shifted for energies, which are extrapolated from a Gaussian smearing of 0.2 eV. Each energy had a search for lower electronic states. rev-vdW-DF2's also tested for a magnet, and the other methods have spin only where it found one. In a bond or a structure the slab's atoms are marked (s) and the layer's (l), and z is from the slab's highest atom under the layer alone. Atoms count as bonded within 1.22 times the sum of their covalent radii plus 0.1 Å, and hollows of different stacking aren't told apart. Wavenumbers are with the slab held still, so by the reduced mass the stretch of a bond to one of its atoms is too low, by up to about half where that atom is much the lighter. The layer is held still too, so the stretch of a heavy atom's bond to one of its light atoms can be several times too low. The layer's copies are spectators, and whatever the equation names is added to them. Every structure has that same count, which stay whole on the slab but are arranged anew, and its energy is taken against the layer alone, as its own search arranged it, which needn't be the lowest way. What is added can squeeze the spectators into the rest of a small cell, which can cost more than on a wide face at this coverage. Only a metal atom that is added, bare or in a complex, may bond to spectators, and not if one of its ligands is their like. Any other bond to one counts as another species, and so as another step. Whether such a layer would form, or last at a process's temperature, isn't tested here.", "the_layer_alone_in_rev-vdW-DF2": {"copies_by_their_bonds": {"C to 1 Al and 1 Sc; H to 1 Sc": 3, "C to 1 Al and 1 Sc; C to 1 Sc; H to 1 Sc": 2, "C to 1 Al and 1 Sc": 1}}, "known_errors": ["Against 9 binding energies of H, O and small molecules on Ru, Rh and Ir, derived from measurements, the mean absolute error was 0.33 eV (29% of the mean size) in rev-vdW-DF2, 0.49 (43%) in r²SCAN+rVV10, 0.33 (29%) in optB88-vdW and 0.29 (25%) in RPBE. In rev-vdW-DF2, all of them were too strong. RPBE's error is mostly that of NH₃ and two alkanes, which it binds too weakly or not at all. In rev-vdW-DF2, 7 differences between them of over 0.2 eV (0.61 on average) were 25% off, and 100% had the right sign. So rev-vdW-DF2 missed our pass mark (0.2 eV and 25%, with differences under 50% off and 85% right in sign). Trends between faces are barely tested. No measured case had a halogen, a precursor or a large ligand, or was on Mo or a compound.", "In all 26 whole reactions that were checked against tabulated enthalpies (of metal halides, carbonyls and RuO₄), all four methods put the way from the gaseous precursor to the film too far uphill, by a mean 1.6 to 1.9 eV a molecule (47% to 57% of the mean size). Their spread doesn't show this error, and how it's shared among the steps is unknown.", "That check is of clean faces. Among spectators only two values were checked, water's binding among O on Ru and CO's barrier to burning among O on Rh (with 0.44 of a layer, against the measured 0.5), and the mean absolute error was 0.18 eV (20% of the mean size) in rev-vdW-DF2, 0.33 (37%) in r²SCAN+rVV10, 0.18 (21%) in optB88-vdW and 0.27 (30%) in RPBE. These are too few for a pass.", "A lower arrangement may exist. A fragment that is no step's reactant has seldom had such a start.", "Of 161 random states and tops on covered faces, a search twice as long from another seed found one lower by over 0.1 eV for 29 (18%), by 1.12 eV at most, and only a higher one for 25. It found one for 1 of the 2 that had none.", "In 14 random cases with no spin in the narrower cells, VASP's r²SCAN+rVV10 gave the saddles' heights over their two ends within 0.008 eV of this program's on average (1.0% of their mean size), and 0.04 eV at worst."], "search": "The learned potential PET-MAD relaxed 56 starts, and then 96 changes to the lowest. The starts brought the free molecule down onto the layer or into a hole in it, or took its poses from the clean face, so a lower form may lie behind a barrier. Another learned potential relaxed the lowest again. DFT relaxed 4 of the proposed structures.", "reaction": "Al(C2H5)3(g) → Al(C2H5)3*", "its_energy_eV": {"covered": {"rev-vdW-DF2": -0.67, "r²SCAN+rVV10": -0.69, "optB88-vdW": -0.91, "RPBE": 0.35, "range": "1.26 eV, 192% of their mean size (0.24 eV without RPBE)", "signs": "differ, but only by RPBE's"}, "clean": {"rev-vdW-DF2": -1.43, "r²SCAN+rVV10": -1.47, "optB88-vdW": -1.49, "RPBE": -0.05}}, "rise_from_the_clean_face_eV": {"rev-vdW-DF2": 0.75, "r²SCAN+rVV10": 0.78, "optB88-vdW": 0.58, "RPBE": 0.4, "range": "0.38 eV, 61% of their mean size (0.20 eV without RPBE)", "signs": "agree"}, "in_rev-vdW-DF2": {"bonded": "it lies clear of the slab", "bonded_on_the_clean_face": "Al to 2 Al and 1 Sc; C to 1 Sc; H to 1 Sc", "bonds_to_the_slab_Å": "none, and the nearest contact is 4.17 Å", "own_bonds_Å": {"Al1–C2": 1.99, "C2–C5": 1.54, "Al1–C9": 1.98, "C9–C12": 1.54, "Al1–C16": 1.99, "C16–C19": 1.54}, "bader_charge_e": -0.0, "bader_charges_e": {"Al1": 2.23, "C2": -0.65, "C5": 0.03, "C9": -0.66, "C12": 0.04, "C16": -0.65, "C19": 0.04}, "work_function_eV": {"the_layer_alone": 3.27, "with_it": 3.5}, "wavenumbers_cm-1": "27 42 55 66 72 76 82 90 96 107 113 136 189 206 216 254 292 309 464 535 547 613 625 637 888 892 906 928 934 936 978 984 993 1173 1179 1180 1212 1213 1218 1360 1361 1363 1392 1394 1398 1441 1442 1442 1454 1455 1456 2889 2891 2893 2907 2909 2915 2921 2921 2931 2952 2957 2968 2973 2979 2980", "to_the_nearest_spectators_Å": ["Al1–H(l) 2.12", "H10–H(l) 2.33", "H13–H(l) 2.43"], "structure_Å": "Al1 0.00 0.00 5.52; C2 1.96 -0.24 5.72; H3 2.15 -0.48 6.79; H4 2.48 0.73 5.57; C5 2.62 -1.32 4.84; H6 2.53 -1.07 3.77; H7 2.14 -2.30 4.98; H8 3.69 -1.44 5.05; C9 -1.14 -1.62 5.44; H10 -0.73 -2.30 4.66; H11 -1.00 -2.18 6.39; C12 -2.64 -1.39 5.19; H13 -2.82 -0.92 4.20; H14 -3.22 -2.33 5.20; H15 -3.08 -0.72 5.94; C16 -0.82 1.80 5.67; H17 -1.24 1.93 6.69; H18 -1.71 1.83 5.01; C19 0.11 2.98 5.35; H20 -0.40 3.96 5.39; H21 0.96 3.03 6.05; H22 0.54 2.89 4.33; H(l) 0.64 0.42 3.54; H(l) 0.31 -4.16 3.74; H(l) -4.11 0.96 3.40"}, "notes": ["Al(C2H5)3* is bound differently on the clean face (Al to 2 Al and 1 Sc; C to 1 Sc; H to 1 Sc), so the two faces' values are of unlike states."], "run_times": ["a search for a fragment's layers with the learned potential PET-MAD (162 atoms): 6,647 s on 16 vCPUs (AMD EPYC).", "anneals by molecular dynamics, and relaxations with a learned potential, and not DFT (106 atoms): 61 s on one shared H100.", "relaxations with a learned potential, and not DFT, 2 runs (106 to 128 atoms): 2 s each on one shared H100.", "rev-vdW-DF2 relaxation of a slab in our DFT code, 8 runs (106 to 128 atoms): 109 to 237 s each on 16 vCPUs (AMD EPYC, Intel Xeon).", "rev-vdW-DF2 single point on a slab in our DFT code, with a search for lower electronic states, 4 runs (106 to 128 atoms): 74 to 421 s each on 16 vCPUs (AMD EPYC, Intel Xeon).", "a search for a fragment's poses with the learned potential PET-MAD (86 atoms): 1,544 s on 16 vCPUs (AMD EPYC).", "a search for a fragment's poses among spectators with the learned potential PET-MAD (128 atoms): 1,713 s on 16 vCPUs (AMD EPYC).", "r²SCAN+rVV10 single point on a slab in our DFT code, with a search for lower electronic states, 2 runs (106 to 128 atoms): 113 to 315 s each on 16 vCPUs (AMD EPYC, Intel Xeon).", "optB88-vdW single point on a slab in our DFT code, with a search for lower electronic states, 2 runs (106 to 128 atoms): 36 to 75 s each on 16 vCPUs (AMD EPYC).", "RPBE single point on a slab in our DFT code, with a search for lower electronic states, 2 runs (106 to 128 atoms): 41 to 46 s each on 16 vCPUs (Intel Xeon).", "rev-vdW-DF2 force constants of an adsorbate by finite differences in our DFT code, 4 runs (128 atoms): 313 to 1,471 s each on 16 vCPUs (AMD EPYC, Intel Xeon)."]}